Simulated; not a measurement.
{"formula": "HfZrFe2Ir2Al2", "space_group": "P-4m2", "property": "magnetic ground state among collinear orders", "method": {"name": "r²SCAN", "program": "dft", "known_error": "On insulators without a U in our tests, it told rightly whether a magnet has a net moment or is an antiferromagnet in 124 of 135, missed measured ordered moments by 0.4 μB on average, and gave an order to 9 of 22 that really have none. Its competing phases and elements may have used any of our builds. Put on one zero, their energies agreed within 0.13 meV per atom in nine of ten, but about one magnetic run in fifty ended in another state."}, "notes": ["The values leave out spin–orbit coupling.", "r²SCAN puts the magnetic metals Cr, Fe and Co too low in energy beside many of their compounds, so one that has been made can seem unstable, most of all where that element is among its competing phases.", "In an intermetallic compound, boride, carbide or silicide of a transition metal, the gap in r²SCAN can be too wide as well as too narrow."], "values": {"magnetic_order": "none", "kind_of_order_is_decided_in_this_method": true, "net_moment_μB_per_formula_unit": 0.0}, "structure": {"cell": {"a": 4.359, "c": 6.166}, "sites": [["Hf", "1a", 0, 0, 0], ["Zr", "1c", 0.5, 0.5, 0.5], ["Fe", "2g", 0, 0.5, 0.2486], ["Ir", "2g", 0, 0.5, 0.7518], ["Al", "1b", 0.5, 0.5, 0], ["Al", "1d", 0, 0, 0.5]], "relaxed_in": "r²SCAN", "starting_structure": "a calculated one from the Open Quantum Materials Database"}, "ground_state": {"method": "r²SCAN", "program": "dft", "energy_above_hull_meV_per_atom": 87}, "notes_on_the_results": {"notes": ["No moments survive from a start with parallel spins."]}}